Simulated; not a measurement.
{"formula": "VNiRhZn", "space_group": "P4mm", "property": "magnetocrystalline anisotropy and orbital moments", "method": {"name": "r²SCAN with spin–orbit coupling, in the projected form, by second variation, summed by tetrahedra", "program": "dft", "known_error": "On 20 ferromagnetic metals in our tests, given their measured structures and orders, it had the measured easy direction for 16 and the anisotropy constant within a factor of two for 10, but another order can reverse its sign. r²SCAN has no unique form for spins that can tilt. On 60 random magnets with small cells, in the DFT code but with smearing, older PAW data and coarser k-meshes, the spin–orbit part in its multicollinear form, which we trust less, differed from the projected form's by a median of 21%, and had the other sign for 6. In the projected form, second variation came within 10% of self-consistent runs for 56 of the 58 of those that had both."}, "notes": ["The anisotropy is for 0 K, and includes the dipolar energy. We haven't tested the orbital moments against measurements.", "The remaining notes are on the crystal's structure and ground state.", "r²SCAN can give a metal moments that are too large, or that the real one lacks, and can choose the wrong order."], "caution": "Some of these results are doubtful; see the notes after them.", "structure": {"cell": {"a": 2.929, "c": 5.95}, "sites": [["V", "1a", 0, 0, 0], ["Ni", "1b", 0.5, 0.5, 0.2452], ["Rh", "1b", 0.5, 0.5, 0.7528], ["Zn", "1a", 0, 0, 0.4782]], "relaxed_in": "r²SCAN", "starting_structure": "a calculated one from the Alexandria database"}, "values": {"anisotropy_constant_MJ_per_m3": -0.085, "anisotropy_energy_meV_per_magnetic_atom": -0.013, "easy_plane_at_right_angles_to": "c", "direction_is_clear_of_the_k_point_error": true, "field_that_turns_it_out_of_the_plane_T": 0.45, "spin_magnetisation_T": 0.48, "orbital_moments_μB": {"spins along c": {"V": 0.003, "Ni": 0.036, "Rh": -0.01}, "spins along a": {"V": 0.003, "Ni": 0.034, "Rh": -0.002}}}, "ground_state": {"method": "r²SCAN", "program": "dft", "energy_above_hull_meV_per_atom": 53, "magnetic_order": "ferromagnetic", "kind_of_order_is_decided_in_this_method": false}, "notes_on_the_results": {"notes": ["Spin–orbit coupling is added to the collinear state by second variation. In r²SCAN the spin moments within atomic spheres are V 1.18, Ni 0.66, Rh 0.12 μB. The magnetic atoms are taken to be those of V and Ni.", "The spins lie in the plane at right angles to c. Along c they cost 0.0135 meV per magnetic atom more, so K = −0.085 MJ/m³, to within about 0.035 from the k-points and how they are summed.", "In meV per magnetic atom, the energy along a less that along c is made of +0.0047 from spin–orbit coupling in second variation with smearing, −0.0098 from removing the smearing and −0.0084 from the dipolar fields between the atoms (without a sample's shape). Half the change in each element's spin–orbit energy is V +0.0035, Ni +0.0346, Rh −0.0354, Zn +0.0015. That splits what two elements cause together equally between them, and would add up to the first part if second order were exact. The shares leave out what removing the smearing adds, so they are at best a rough guide to which element causes the anisotropy.", "Orbital moments are means over a site's atoms, projected on orthogonalised (Löwdin) atomic orbitals, in second variation, and positive where parallel to the atom's spin.", "As a magnet it has no easy axis, and so no magnetic hardness.", "The elements' parts nearly cancel, so second variation may be far off a self-consistent result.", "The dipolar part is summed over the spin density of the run without spin–orbit coupling. It leaves out each atom's field on itself, taking an atom to be all the points that lie nearest to it. With touching spheres as the atoms, it would be −0.0086 meV per magnetic atom, in place of −0.0084.", "In its projected form, r²SCAN sees the spin density only along the direction that is being tested, so a tilt of the spins away from that direction has no exchange field.", "The finest k-mesh has 31,941 points. The directions' energies are summed on it by tetrahedra, which have no smearing but converge more slowly with the k-mesh. The density, the spin and orbital moments and the elements' shares have a Gaussian smearing of 0.1 eV. The PAW data and the cutoff, of 528 eV, are the defaults of the DFT code.", "The remaining notes are on the crystal's structure and ground state.", "The crystal's relaxation moved far from the starting structure.", "The magnetic order is undecided, since the lowest states are too close to rank with confidence."]}, "run_times": {"this_property": ["r²SCAN single point (4 atoms, 1,183 k-points, spin-polarised): 19 s on 4 vCPUs (Intel Xeon).", "NumPy and SciPy, dipolar sum over the spin density: 1 s on 4 vCPUs (Intel Xeon).", "r²SCAN single point with force-theorem magnetic anisotropy, continued from the converged state, 2 runs (4 atoms, 1,183 k-points, spin-polarised): 2.2 min (9,464-point k-mesh for the non-self-consistent bands) and 5.3 min (31,941-point k-mesh for the non-self-consistent bands) on 4 vCPUs (Intel Xeon).", "Together these used 32 vCPU-minutes."]}}